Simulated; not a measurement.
{"formula": "Fr2Np3O8(TeO3)2", "space_group": "P-1", "property": "Mössbauer parameters", "of": {"nucleus": "237Np"}, "method": {"name": "r²SCAN", "program": "dft", "known_error": "In our tests its isomer shifts missed 6 measured ones by 6 mm/s on average, of a range of 92."}, "notes": ["The parameters are for atoms at rest. They are calculated with harder PAW data than usual. Velocities are for the γ ray of 59.54 keV. They are calculated without the U, on the structure and in the magnetic order that r²SCAN+U gave. The coupling is eQVzz, for the ground level's tabulated quadrupole moment Q of +3886 mb (Stone, IAEA, INDC(NDS)-0833, 2021). A site's number counts its element's sites in the structure's order.", "The isomer shift is against NpAl₂, from the density at the nucleus by a straight line that is fitted to the measured shifts of 6 sites. So few sites, of which only one is in a metal, make the known error itself unsure. The one of Np(VI) was missed by 16 mm/s when it was left out of the fit. We haven't compared this nucleus's calculated couplings with measured ones.", "Spin–orbit coupling is left out, which can move the gradients at and beside Np and Te. In our tests it moved some heavy elements' by next to nothing, and Bi's in Bi₂Se₃ by over half.", "The gradients are those of the magnetic state, whose order, uneven filling of the orbitals or slight distortion can give a site a gradient or an asymmetry that the structure's symmetry forbids.", "The remaining notes are on the crystal's structure and ground state.", "Nearly all the compounds of Fr from which the hull is built are copies of like elements' compounds, so a missing competing phase is likelier than usual.", "The ground state's moments on neptunium are the spins alone, without the orbital moments that spin–orbit coupling brings. The real moments on neptunium, and their order, may be quite different, or they may vanish.", "With spin–orbit coupling a gap in r²SCAN+U is usually too narrow, so it needn't be nearer the real one than the gap without.", "r²SCAN+U can choose the wrong magnetic order, or give one to a crystal that really has none."], "caution": "The crystal's structure or ground state is in some doubt; see the notes after the results.", "structure": {"cell": {"a": 6.955, "b": 7.809, "c": 8.748, "alpha": 111.75, "beta": 98.78, "gamma": 99.85}, "sites": [["Fr", "2i", 0.2911, 0.6403, 0.1894], ["Np", "1a", 0, 0, 0], ["Np", "2i", 0.4034, 0.8171, 0.7759], ["Te", "2i", 0.1405, 0.3203, 0.4611], ["O", "2i", 0.0259, 0.757, 0.7556], ["O", "2i", 0.0427, 0.1707, 0.9093], ["O", "2i", 0.2027, 0.581, 0.5089], ["O", "2i", 0.3186, 0.9916, 0.0303], ["O", "2i", 0.3615, 0.2595, 0.3775], ["O", "2i", 0.3748, -0.0067, 0.6969], ["O", "2i", 0.4154, 0.6282, 0.8441]], "relaxed_in": "r²SCAN+U (U = 1 eV on Np)", "starting_structure": "a guess, made by putting other elements into another crystal's structure, with its cell estimated from like compounds, by learned potentials and a fit to DFT's volumes"}, "values": {"sites": {"Np1": {"isomer_shift_mm_per_s": -51, "quadrupole_coupling_mm_per_s": null}, "Np2": {"isomer_shift_mm_per_s": -49, "quadrupole_coupling_mm_per_s": null}}, "mean_isomer_shift_mm_per_s": -50}, "ground_state": {"method": "r²SCAN+U", "program": "dft", "energy_above_hull_meV_per_atom": 1, "magnetic_order": "antiferromagnetic"}, "notes_on_the_results": {"notes": ["At Np1 the calculation gives a quadrupole coupling eQVzz of −194.15 mm/s, from Vzz = −99.2 at 90° to its shortest bond (to O) and η = 0.86, with Vzz in 10²¹ V/m².", "At Np2 the calculation gives a quadrupole coupling eQVzz of +201.14 mm/s, from Vzz = +103 towards a neighbouring O and η = 0.23, with Vzz in 10²¹ V/m².", "No quadrupole coupling is given as a value, since the f shell may be partly filled, and this calculation can't be relied on for which of its orbitals are filled.", "No hyperfine field is given, since at Np it usually comes mostly from the 5f electrons' orbital moment, which needs spin–orbit coupling.", "The remaining notes are on the crystal's structure and ground state.", "The electrons with a U may settle in several states, and this is the lowest that a search found in this cell.", "The ground state's band edges weren't searched for again with spin–orbit coupling, so its gap with that may be too wide."]}, "run_times": {"this_property": ["r²SCAN single point, 2 runs (42 atoms, spin-polarised): 35 s (12 k-points) and 2.0 min (60 k-points) on 16 vCPUs (AMD EPYC).", "r²SCAN single point with electric field gradients (42 atoms, 60 k-points, spin-polarised, 800 eV cutoff): 18 min on 32 vCPUs (Intel Xeon).", "Together these used 10 vCPU-hours."]}}